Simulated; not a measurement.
{"formula": "BaPd6Ge4", "space_group": "P-6m2", "property": "Bader charges", "method": {"name": "r²SCAN, with Bader's analysis of the density", "program": "our DFT code", "known_error": "In our tests on over 100 crystals, our DFT code's and VASP's mean charges of an element differed by 0.01 e in the median, and by about 0.3 e at most, in perchlorates, where our DFT code's match a calculation with all the electrons."}, "notes": ["Sites are numbered by element in the order of the structure's list, and are given only where an element's atoms differ by 0.05 e or more.", "A Bader charge is not an oxidation state: in a salt it's usually smaller, and in an alloy it also counts how the atoms share the space.", "Our own script averages the atoms' charges, and gives any maximum of the density on a bond between two like atoms of a non-metal or metalloid to those atoms.", "Electrons between the atoms, as in an electride, count as an atom's unless the density has a maximum there."], "structure": {"cell": {"a": 7.288, "c": 4.138}, "sites": [["Ba", "1a", 0, 0, 0], ["Pd", "3j", 0.535, 0.465, 0], ["Pd", "3k", 0.2044, 0.7956, 0.5], ["Ge", "1c", "1/3", "2/3", 0], ["Ge", "3k", 0.7979, 0.2021, 0.5]], "relaxed_in": "r²SCAN", "starting_structure": "a calculated one from the Alexandria database"}, "values": {"mean_charges_e": {"Ba": 1.24, "Pd": -0.33, "Ge": 0.19}, "charges_of_unlike_sites_e": {"Pd1": -0.3, "Pd2": -0.36, "Ge1": 0.37, "Ge2": 0.13}, "mean_basin_volumes_Å3": {"Ba": 22.9, "Pd": 17.7, "Ge": 15.4}}, "ground_state": {"method": "r²SCAN", "program": "our DFT code", "energy_above_hull_meV_per_atom": 33, "magnetic_order": "none"}, "run_times": {"this_property": ["Our DFT code, r²SCAN single point with Bader charges (11 atoms, 588 k-points): 52 s on 4 vCPUs (AMD EPYC)."]}}